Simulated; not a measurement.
{"formula": "Na3Si17", "space_group": "Fd-3m", "property": "sound speeds, the Debye temperature, and rough estimates of the thermal conductivity", "method": {"name": "Christoffel's equation for sound, starting from the crystal as relaxed in vdW-DF-cx", "program": "VASP 6.6.1", "run_in": "vdW-DF-cx", "by_quantity": ["Debye temperature, longitudinal speed of sound, transverse speed of sound: vdW-DF-cx, from the elastic constants"], "in_general": "The elastic constants, from strained cells in the ground state's own method, give the speeds and the Debye temperature. Cahill's model gives the conductivity of a glass, and Slack's formula a rough one for the crystal, with no scattering calculated and the anharmonicity guessed from Poisson's ratio. In our test on 51 measured crystals, with r²SCAN's elastic constants, Slack's was typically off by a factor of 2.6, either way. The ground state's own program gives the stresses. Our own scripts fit the elastic constants to them, and apply the published formulas."}, "caution": "Some of these results are doubtful; see the notes after them.", "structure": {"origin_choice": 2, "cell": {"a": 14.737}, "sites": [["Na", "8a", 0.125, 0.125, 0.125], ["Na", "16d", 0.5, 0.5, 0.5], ["Si", "8b", 0.375, 0.375, 0.375], ["Si", "32e", 0.282, 0.282, 0.282], ["Si", "96g", 0.0675, 0.0675, 0.8713]], "relaxed_in": "vdW-DF-cx", "starting_structure": "a measured one from the Crystallography Open Database"}, "values": {"longitudinal_sound_speed_of_a_polycrystal_in_km/s": 7.8, "shear_sound_speed_of_a_polycrystal_in_km/s": 4.46, "Debye_mean_of_the_sound_speeds_in_km/s": 4.96, "highest_sound_speed_in_any_direction_in_km/s": 7.81, "lowest_sound_speed_in_any_direction_in_km/s": 4.45, "acoustic_impedance_of_a_polycrystal_in_MRayl": 17.7, "Debye_temperature_from_the_elastic_constants_in_K": 544, "least_lattice_thermal_conductivity_at_300_K_by_Cahill's_model_in_W/(m_K)": 1.04, "lattice_thermal_conductivity_at_300_K_by_Slack's_formula_in_W/(m_K)": null}, "notes_on_the_results": {"notes": ["Sound, from the elastic constants by VASP's vdW-DF-cx: in a polycrystal 7.80 km/s lengthwise and 4.46 in shear, from a bulk modulus of 77.9 GPa, a shear modulus of 45.2 GPa and a density of 2.27 g/cm³. Its acoustic impedance is 17.7 MRayl.", "The three waves' speeds in km/s are 7.80, 4.47 and 4.47 along a. Over all directions they range from 4.45 to 7.81.", "Debye temperature: 544 K, from a mean speed of 4.96 km/s, which is over the single crystal's directions and weights the slowest waves most.", "Cahill's model gives 1.04 W/(m K) at 300 K for the conductivity that its lattice would have as a glass, which is roughly the least that it could have.", "In vdW-DF-cx it is a metal, whose electrons carry and scatter heat, so Slack's estimate is left out.", "A strain moves atoms by up to 0.10 Å, so a constant may depend on the strain's size."]}, "run_times": {"this_calculation": ["The learned potential PET-OMat, finite-difference Hessian to precondition DFT's relaxation, 3 runs (40 atoms): 10 to 12 s each on 4 vCPUs (AMD EPYC), summing to 33 s.", "VASP, vdW-DF-cx relaxation in a fixed cell for the elastic constants, 3 runs (40 atoms, 6×6×6 k-mesh): from 5.8 min (2 steps) to 55 min (8 steps) on 32 vCPUs (AMD EPYC), summing to 97 min.", "VASP, vdW-DF-cx single point for the elastic constants (40 atoms, 6×6×6 k-mesh): 2.4 min on 32 vCPUs (AMD EPYC).", "Together these used 53 vCPU-hours."]}}